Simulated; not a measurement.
{"formula": "Sr3PtSb2", "space_group": "Pnma", "property": "effective masses", "method": {"name": "r²SCAN+rVV10 without spin–orbit coupling or phonons, as the bare bands' conductivity masses, averaged over each edge's carriers at 300 K", "program": "The DFT code and BoltzTraP2 26.3.1", "known_error": "Our tests don't cover masses that fail their checks, or that are from a gap under 0.1 eV."}, "notes": ["The remaining notes are on the crystal's structure and ground state.", "The ground state's band edges weren't searched for again with spin–orbit coupling, so its gap with that may be too wide. The ground state's two gaps alone don't show whether spin–orbit coupling has inverted the bands.", "Without spin–orbit coupling, a narrow gap in r²SCAN+rVV10 of a compound of Sb, Te, Hg or Tl can be too wide as well as too narrow."], "caution": "Some of these results are doubtful; see the notes after them.", "values": {"electron_mass_mₑ": null, "hole_mass_mₑ": null}, "structure": {"cell": {"a": 12.806, "b": 4.7, "c": 12.503}, "sites": [["Sr", "4c", 0.0559, 0.25, 0.1227], ["Sr", "4c", 0.2248, 0.25, 0.8003], ["Sr", "4c", 0.3843, 0.25, 0.0496], ["Pt", "4c", 0.1226, 0.25, 0.3645], ["Sb", "4c", 0.301, 0.25, 0.4931], ["Sb", "4c", 0.4838, 0.25, 0.8077]], "relaxed_in": "r²SCAN+rVV10", "starting_structure": "a calculated one from the Alexandria database"}, "ground_state": {"method": "r²SCAN+rVV10", "program": "dft", "energy_above_hull_meV_per_atom": 14, "magnetic_order": "none"}, "notes_on_the_results": {"notes": ["Carrier masses, by BoltzTraP2 on the DFT code's bands in r²SCAN+rVV10 without spin–orbit coupling, whose gap is 0.09 eV. They are averaged over the carriers in all of a band edge's valleys at 300 K, with one relaxation time. Below, k is in the reciprocal axes of the conventional cell. The figures in these notes are only a guide, and aren't given as values.", "Electrons, whose edge lies at a point near k = (0.33, 0, 0): 0.30 mₑ along b, 0.39 along c and 0.86 along a, with a harmonic mean of 0.43. Their density-of-states mass, with all bands and valleys, is 0.62 mₑ. At the edge's own wavevector, the next band lies 0.17 eV higher. Among the states within 0.1 eV of the edge, that vertical distance falls to zero.", "Holes, whose edge lies at a point near k = (0, 0, 0.33): 0.15 mₑ along b, 2.46 along a and 5.47 along c, with a harmonic mean of 0.40. Their density-of-states mass, with all bands and valleys, is 1.53 mₑ. At the edge's own wavevector, the next band lies 0.04 eV lower. Among the states within 0.1 eV of the edge, that vertical distance falls to zero.", "With a gap under 0.1 eV the masses are unsure, since a slight error in the levels could close it, or change a light mass greatly."]}, "run_times": {"this_property": ["r²SCAN+rVV10 single point with band energies, 7 runs (24 atoms, 72 k-points): from 16 s (bands at 1 k-point) to 4.1 min (bands at 320 k-points) on 16 vCPUs, summing to 10 min.", "BoltzTraP2, band interpolation and Boltzmann transport (24 atoms, 8 bands, 514 irreducible k-points): 10 s on 4 vCPUs (AMD EPYC).", "Together these used 2.8 vCPU-hours."]}}